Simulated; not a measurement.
{"formula": "Ce6Os2Pb", "space_group": "C2/m", "property": "orbital make-up of the electronic states", "method": {"name": "r²SCAN, with Löwdin's projections of the states", "program": "our DFT code", "known_error": "In our tests on 61 crystals, our DFT code and VASP agreed within 0.05 eV on a centre and 1 point on a share nine times in ten, but another choice of orbitals often changes a share by 10 to 60% of itself, and typically moves a centre by 0.1 eV, or by 0.3 for an early metal's d and 0.7 for a metal's p."}, "notes": ["Our DFT code projects the states on free atoms' orbitals, made orthogonal by Löwdin's method, and our own script averages over energy, so counts and shares are approximate.", "A shell's centre is the mean energy of the middle 80% of its filled states, over all its element's atoms, and its marks are the means around their 10% and 90% points. Its count includes its share of the bonds, so a formally empty shell has one too.", "Energies are from the Fermi level, and states are counted down to −12 eV, or −17 for Ce 5d, Pb 6s and Pb 6p. A shell may have gaps between its marks, so its centre is a mean and needn't be a level. Weight in a distant band can pull a mark far out, and the centre too.", "Densities of states are of both spins, and are converged to about 5%, except beside narrow peaks and in dips. Those at the Fermi level are averaged over about 0.1 eV, so beside a steep edge they take in its tail.", "The rest of the states lies in shells that aren't named, such as most elements' outer s, or in no orbital, as between the atoms. Most metals' empty p shells aren't projected on, so their neighbours' counts and shares take in part of that weight.", "The d shell of Ce is wide enough to take in part of the neighbours' states, so its weight in the filled states and at the Fermi level can be too high.", "These states are calculated without spin–orbit coupling, which would split Ce 4f, Os 5d and Pb 6p.", "The remaining notes are on the crystal's structure and ground state.", "r²SCAN leaves the 4f electron of trivalent Ce at the Fermi level, which can make an insulator a metal. A partly filled 4f shell has several states in r²SCAN, and a calculation can end in one that is up to 0.1 eV per atom above the lowest.", "r²SCAN can give a metal moments that are too large, or that the real one lacks, and can choose the wrong order."], "caution": "The crystal's structure or ground state is in some doubt; see the notes after the results.", "structure": {"cell": {"a": 10.565, "b": 4.919, "c": 9.006, "beta": 93.94}, "sites": [["Ce", "4i", 0.0625, 0, 0.3714], ["Ce", "4i", 0.2964, 0, 0.8854], ["Ce", "4i", 0.3971, 0, 0.3322], ["Os", "4i", 0.2655, 0, 0.6134], ["Pb", "2a", 0, 0, 0]], "relaxed_in": "r²SCAN", "starting_structure": "a calculated one from the Alexandria database"}, "values": {"filled_shells": {"Ce 5d": {"electrons_per_atom": 2.4, "centre_eV": -1.91, "lower_mark_eV": -3.7, "upper_mark_eV": -0.4}, "Ce 4f": {"electrons_per_atom": 1.1, "centre_eV": -0.62, "lower_mark_eV": -2.3, "upper_mark_eV": -0.1}, "Os 5d": {"electrons_per_atom": 6.8, "centre_eV": -2.43, "lower_mark_eV": -3.5, "upper_mark_eV": -1.3}, "Pb 6s": {"electrons_per_atom": 1.5, "centre_eV": -8.62, "lower_mark_eV": -8.8, "upper_mark_eV": -8.0}, "Pb 6p": {"electrons_per_atom": 2.8, "centre_eV": -1.8, "lower_mark_eV": -2.8, "upper_mark_eV": -0.8}}, "states_at_the_fermi_level_per_eV_per_atom": 1.73, "mean_states_per_eV_per_atom_in_ranges_from_the_fermi_level": {"−1.5 to 0 eV": 1.1, "−0.3 to 0 eV": 1.69, "0 to 0.3 eV": 1.66, "0 to 1.5 eV": 5.19}, "shares_at_the_fermi_level_percent": {"Ce 4f": 69, "Ce 5d": 21, "Os 5d": 3, "Pb 6p": 1, "the rest": 5}, "states_at_the_fermi_level_per_eV_per_atom_of_its_element": {"Ce 5d": 0.55, "Ce 4f": 1.79, "Os 5d": 0.2, "Pb 6s": 0.022, "Pb 6p": 0.2}}, "ground_state": {"method": "r²SCAN", "program": "our DFT code", "energy_above_hull_meV_per_atom": 20, "magnetic_order": "ferromagnetic", "kind_of_order_is_decided_in_this_method": false}, "notes_on_the_results": {"notes": ["Within 1.5 eV of the Fermi level the density of states, per eV and atom and averaged over about 0.1 eV, is highest (7.53) at +1.30 eV. Within 1.5 eV of the Fermi level it is lowest (0.68) at −1.20 eV.", "The remaining notes are on the crystal's structure and ground state.", "The magnetic order is undecided, since the lowest states are too close to rank with confidence."]}, "run_times": {"this_property": ["Our DFT code, r²SCAN single point with density of states (9 atoms, 256 k-points, 1,800-point k-mesh for the density of states, spin-polarised): 5.6 min on 16 vCPUs (Intel Xeon)."]}}